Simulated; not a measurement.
{"formula": "NaMg2InF8", "space_group": "Cmmm", "property": "electric field gradients and quadrupole couplings", "method": {"name": "r²SCAN", "program": "dft", "known_error": "In our tests on 74 crystals, 83 quadrupole couplings of various elements lay typically 10% from the measured ones, and within 25% four times in five, though small ones can be far off."}, "notes": ["The gradients are for atoms at rest. Vzz is the tensor's principal value of largest size. A coupling is the size of eQVzz/h, for the isotope's tabulated quadrupole moment Q (Stone, IAEA, INDC(NDS)-0833, 2021). A site's number counts its element's sites in the structure's order.", "Spin–orbit coupling is left out, which can move the gradients at and beside In. In our tests it moved some heavy elements' by next to nothing, and Bi's in Bi₂Se₃ by over half.", "The remaining notes are on the crystal's structure and ground state.", "The gap of a halide in r²SCAN is typically 25 to 35% too narrow, by our tests."], "caution": "Some of these results are doubtful; see the notes after them.", "values": {"sites": {"Na": {"Vzz_1e21_V_per_m2": -0.98, "asymmetry": 0.04, "isotope": "23Na", "quadrupole_coupling_size_MHz": 2.46, "highest_NQR_line_MHz": 1.23}, "Mg": {"Vzz_1e21_V_per_m2": 1.0, "asymmetry": 0.12, "isotope": "25Mg", "quadrupole_coupling_size_MHz": 4.83, "highest_NQR_line_MHz": 1.44}, "In": {"Vzz_1e21_V_per_m2": 5.79, "asymmetry": 0.12, "Vzz_axis": "along b (towards a neighbouring F)", "isotope": "115In", "quadrupole_coupling_size_MHz": 108, "highest_NQR_line_MHz": 18.0}, "F1": {"Vzz_1e21_V_per_m2": 4.1, "asymmetry": 0.68}, "F2": {"Vzz_1e21_V_per_m2": -6.93, "asymmetry": 0.95}, "F3": {"Vzz_1e21_V_per_m2": 9.02, "asymmetry": 0.25}}}, "structure": {"cell": {"a": 6.805, "b": 6.86, "c": 6.364}, "sites": [["Na", "2a", 0, 0, 0], ["Mg", "4l", 0, 0.5, 0.2392], ["In", "2d", 0, 0, 0.5], ["F", "4i", 0, 0.3183, 0], ["F", "4j", 0, 0.3102, 0.5], ["F", "8o", 0.2113, 0, 0.2685]], "relaxed_in": "r²SCAN", "starting_structure": "a calculated one from the Alexandria database"}, "ground_state": {"method": "r²SCAN", "program": "dft", "energy_above_hull_meV_per_atom": 28, "magnetic_order": "none"}, "notes_on_the_results": {"notes": ["By Löwdin's projections, In's p orbital along the axis of Vzz holds 0.33 electrons, and the two across it 0.33 each on average. These counts move charge from anions to cations, so they compare only between sites with like neighbours, and to about 0.03 electron. In our tests an imbalance of under 0.2 electron followed the gradient poorly.", "Where the asymmetry is near 1, Vzz's sign and axis say little."]}, "run_times": {"this_property": ["r²SCAN single point with electric field gradients (12 atoms, 256 k-points): 17 s on 4 vCPUs (Intel Xeon).", "r²SCAN single point (12 atoms, 256 k-points): 22 s on 4 vCPUs (Intel Xeon).", "Together these used 2.6 vCPU-minutes."]}}